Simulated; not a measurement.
{"formula": "Hg2MoO4", "space_group": "P2_1/c", "property": "spin–orbit splittings at the band edges", "method": {"name": "r²SCAN with spin–orbit coupling", "program": "dft", "known_error": "In our tests on 11 semiconductors with no atom heavier than tellurium, r²SCAN's split-off energies were typically 5% under the measured ones (in Carrier and Wei, arXiv:cond-mat/0403409), while its gaps are usually too narrow, and its spin splittings have had only one test against measurement (Sakano et al., arXiv:1205.3005)."}, "notes": ["The bands, and so the gap, were made self-consistent with spin–orbit coupling, with no atom moved.", "The crystal has an inversion, which with time reversal keeps every level twofold, so no band's spins are split.", "Coordinates of k are in the reciprocal axes of the conventional cell.", "The remaining notes are on the crystal's structure and ground state.", "The gap in r²SCAN+rVV10 is typically 20 to 30% too narrow, by our tests."], "structure": {"cell": {"a": 5.149, "b": 8.934, "c": 10.768, "beta": 101.25}, "sites": [["Hg", "4e", 0.0595, 0.2091, 0.4193], ["Hg", "4e", 0.157, 0.6201, 0.4404], ["Mo", "4e", 0.4712, 0.5472, 0.7825], ["O", "4e", 0.1971, 0.0804, 0.2753], ["O", "4e", 0.2841, 0.0105, 0.5848], ["O", "4e", 0.3547, 0.7299, 0.7938], ["O", "4e", 0.3963, 0.0435, 0.8597]], "relaxed_in": "r²SCAN+rVV10", "starting_structure": "a calculated one from the Materials Project"}, "values": {"r²SCAN_gap_without_the_coupling_eV": 2.13, "r²SCAN_gap_with_the_coupling_eV": 2.12, "valence_top_at": "zone-boundary point k = (0.5, 0, 0)", "conduction_bottom_at": "zone-boundary point k = (0.5, 0, 0)", "valence_spin_splitting_meV": 0, "valence_spin_splitting_coefficient_α_eV_Å": 0, "conduction_spin_splitting_meV": 0, "conduction_spin_splitting_coefficient_α_eV_Å": 0}, "ground_state": {"method": "r²SCAN+rVV10", "program": "dft", "energy_above_hull_meV_per_atom": 20, "magnetic_order": "none"}, "notes_on_the_results": {"notes": ["Without the coupling, neither edge is a threefold level that lies clear of the other bands, so no split-off energy is given.", "The remaining notes are on the crystal's structure and ground state.", "The crystal lies 20 meV per atom above another structure of this formula, one from the Materials Project in space group C2/c."]}, "run_times": {"this_property": ["r²SCAN single point (28 atoms, 24 k-points): 29 s on 4 vCPUs (Intel Xeon).", "r²SCAN single point (28 atoms, 84 k-points): 10 s on 16 vCPUs (AMD EPYC).", "r²SCAN single point with band energies, 3 runs (28 atoms, 24 k-points): from 15 s (bands at 20 k-points) to 24 s (bands at 15 k-points) on 16 vCPUs, summing to 59 s.", "r²SCAN+SOC single point with band energies (28 atoms, 24 k-points, with a search for the band edges over many further k-points): 49 s on 16 vCPUs (Intel Xeon).", "Together these used 33 vCPU-minutes."]}}